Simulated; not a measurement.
{"material": "amorphous Sb₄₃Ge₂₆Te₃₁", "nominal_atomic_percent": {"Ge": 26.0, "Sb": 43.0, "Te": 31.0}, "how_its_cells_were_made": "A learned potential (a NEP) cooled 6 melts of about 99 atoms (starting temperature 1200 K) at 0.7 K/ps, under 0.3 GPa, and another, PET-MAD, annealed them. VASP, in r²SCAN+rVV10 without spin, then relaxed each glass's atoms and volume at 0 K. The melts were cooled under a load, which was chosen to bring six trial glasses near their measured densities. So fast a quench leaves more disorder than a real glass has, and the composition may really crystallise or unmix.", "cell": "Number 5 of 6. One cell's values scatter about the glass's.", "atoms_in_the_cell": {"Ge": 26, "Sb": 44, "Te": 31}, "structure": {"method": "A learned potential's quench, last relaxed in r²SCAN+rVV10 by our DFT code.", "cubic_cell_side_angstrom": 14.677, "positions_angstrom": {"Ge": [[9.05, 8.16, 3.15], [9.77, 13.73, 3.97], [4.3, 11.91, 5.47], [12.37, 10.04, 12.12], [9.33, 8.95, 6.64], [3.66, 14.3, 13.61], [9.59, 4.45, 3.67], [2.88, 4.32, 6.6], [14.22, 10.94, 4.79], [12.05, 0.59, 14.39], [11.37, 4.03, 13.57], [5.88, 0.25, 0.03], [4.01, 1.27, 4.9], [12.55, 12.57, 1.79], [7.97, 6.22, 4.2], [13.92, 5.1, 2.27], [0.91, 5.49, 0.36], [13.82, 10.02, 14.19], [12.11, 14.26, 3.49], [11.87, 13.12, 7.08], [4.12, 3.32, 12.84], [12.85, 3.29, 10.21], [3.44, 14.56, 11.17], [5.21, 2.83, 9.25], [12.89, 8.01, 10.64], [1.07, 13.02, 8.01]], "Sb": [[1.54, 0.59, 0.35], [0.17, 12.28, 0.58], [1.45, 8.91, 13.31], [7.01, 6.37, 12.64], [10.64, 5.67, 7.61], [7.15, 8.61, 9.7], [5.19, 13.51, 9.44], [14.15, 5.41, 4.94], [7.66, 11.23, 0.89], [12.99, 8.44, 1.56], [2.83, 3.19, 0.53], [13.51, 0.87, 9.35], [13.97, 2.26, 5.57], [12.84, 12.56, 11.17], [5.13, 12.44, 1.58], [10.79, 0.45, 8.49], [8.92, 11.05, 10.21], [6.6, 2.27, 12.88], [13.25, 11.43, 8.58], [10.29, 7.66, 0.77], [1.53, 6.13, 10.28], [12.0, 10.49, 3.29], [8.42, 0.98, 5.31], [14.27, 0.66, 12.86], [10.07, 11.68, 5.69], [11.26, 5.01, 1.55], [13.91, 13.87, 5.47], [5.51, 9.87, 11.82], [7.65, 10.44, 3.65], [6.43, 10.02, 7.14], [10.86, 12.9, 14.49], [1.14, 2.51, 7.77], [2.56, 7.91, 5.46], [13.93, 3.51, 12.7], [12.04, 1.84, 2.1], [4.32, 9.79, 9.13], [1.46, 11.02, 2.85], [0.07, 2.53, 2.71], [10.16, 3.82, 9.92], [10.22, 13.66, 10.88], [8.7, 13.84, 1.46], [2.25, 5.29, 4.2], [4.68, 6.04, 1.0], [2.84, 2.48, 10.64]], "Te": [[6.66, 4.86, 9.99], [7.92, 6.31, 6.84], [7.26, 4.37, 0.0], [2.56, 13.43, 3.82], [14.38, 6.7, 12.84], [14.11, 5.11, 8.58], [1.72, 12.68, 10.67], [6.09, 14.25, 4.57], [10.75, 3.48, 5.8], [2.28, 10.85, 6.94], [4.94, 1.92, 1.95], [7.02, 0.96, 9.45], [2.1, 7.77, 1.31], [10.35, 5.86, 11.89], [3.47, 6.58, 7.92], [4.75, 10.04, 3.37], [11.04, 7.79, 4.89], [9.82, 9.77, 12.68], [0.76, 8.86, 10.03], [4.1, 6.01, 12.61], [7.9, 12.45, 7.47], [10.2, 1.78, 12.9], [11.09, 9.39, 8.7], [8.41, 2.33, 2.8], [3.61, 11.65, 13.99], [5.33, 3.27, 6.55], [6.74, 12.41, 11.77], [3.09, 0.18, 7.43], [6.52, 8.07, 0.46], [5.53, 5.52, 3.78], [14.42, 8.29, 5.74]]}}, "density": {"method": "The volume that VASP's r²SCAN+rVV10 gave after the learned potential's quench.", "known_error": "It was about 4% under the measured density in 32 chalcogenide glasses and films.", "g_per_cm3": 5.88}, "thermal_conductivity": {"method": "Calculated by the harmonic theory of Allen and Feldman, in r²SCAN+rVV10 without spin, by our plane-wave PAW DFT code. That relaxed the cell's atoms again at its volume, to 0.003 eV/Å, and found its force constants by perturbation theory, at 300 eV and Γ. They were interpolated to 4×4×4 wavevectors. The long-ranged forces of the Born charges are left out in this cell, where the filled and empty levels at that k-point, which may be a defect's, lie within 0.5 eV, and the levels there are smeared by 0.05 eV. A mode's diffusivity sums its couplings to the others by the heat flux, and we gave that sum's delta function a Gaussian's standard deviation of 0.3 meV, which is four spacings of the lower half of the modes. The modes have Bose–Einstein statistics, and the structure is frozen at every temperature. Anharmonicity, the long free paths of sound waves, any electrons' heat and a film's interfaces are left out.", "known_error": "It usually reads low, and it failed its check on changes. For about 35 chalcogenide glasses and films at room temperature, it gave a median of about 0.75 of the measured value, and 0.6 to 1.15 for eight in ten. Most bulk selenides read about 0.7, as did Ge₂Sb₂Te₅, the best-measured film, while one laboratory's films and two Te-rich glasses mostly read high. It followed the changes among bulk Ge–Ga–Se glasses, but among like tellurides it did worse than assuming none. Other temperatures are unchecked, and many such glasses soften or crystallise below 600 K.", "at_300_k_w_per_m_k": 0.162, "along_x_y_and_z_at_300_k_w_per_m_k": [0.156, 0.171, 0.158], "by_temperature_w_per_m_k": {"100 K": 0.151, "150 K": 0.157, "200 K": 0.16, "250 K": 0.161, "300 K": 0.162, "400 K": 0.162, "500 K": 0.162, "600 K": 0.163}}, "run_times": ["r²SCAN+rVV10 relaxation, perturbation theory and Allen–Feldman sums in our DFT code (101 atoms): 2,565 s on 16 vCPUs (AMD EPYC)."]}